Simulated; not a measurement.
{"series": "A molecule breaks one of a surface atom's bonds (the etchant: Cl₂; the proton's relay: none; the atom's end groups: Cl₃; the atom's bonds to the solid: 1; the earlier steps: 2 × Cl₂; the kind of bond: one to the solid)", "what_changes": "the surface and its site", "about": "These values are gathered from the members' own records, and the series may have further members that aren't given here. A pair of members is compared in the methods that have both. The methods disagree on it if two put it in opposite orders, each by more than any stated margin, and it's otherwise too close to tell if one is within that margin. Signs are counted likewise. A percentage is null where the mean size is within the margin. Agreement between methods doesn't show that they're right.", "quantities": [{"quantity": "the reaction energy, in eV", "methods_and_checks": ["Plane-wave PAW DFT on slabs in VASP 6.6.1, with no zero-point terms. A learned potential proposed the structures, r²SCAN+rVV10 converged them, and any other method is a single point on those. Where 17 saddles from the same search were set against experiments, mostly for small molecules on silicon and metals, r²SCAN+rVV10's energy from the gas was off by 0.38 eV on average (70% of their mean size), and too low in 16. Against seven measured activation energies of eliminations from silanes, halodisilanes and germanes in the gas, r²SCAN+rVV10 with zero-point terms was off by 0.18 eV on average (8%), and missed our mark on the changes between like reactions (0.28 eV off, or about 100% of their mean size). On those molecules ωB97M-V (7%) and CCSD(T) (5%) met our marks. The highest step of one atom's removal didn't predict the measured activation energies of eight whole etches of Si and SiO₂, and missed our mark. Three of those, all by halogens or their atoms, had a stage for which no path to a stable product was found, and the other five were off by 0.8 eV on average (about 80%). These checks, and any counts of repeated searches, are from calculations in our DFT code, another code. The quickest 26 of 28 steps that were searched afresh in both codes had the same sort of outcome, though in one a search found only a part of the path. Their r²SCAN+rVV10 barriers and other energies differed by a mean 0.018 eV (under 2%), and by at most 0.05 eV but for two reaction energies (0.13 and 0.28 eV), whose searches probably found different products. The other 2 weren't compared. RPBE has no dispersion term, so can put a state that dispersion binds, as it does a large adsorbed molecule, far too high. The methods' agreement is therefore also counted without it."], "members": [{"member": "Si₀.₅Ge₀.₅(100)-(2×1), with one Cl on each dimer atom; site 3; (*Ge)GeCl₃; bond to *Ge (a back bond)", "note": "Its own record lists a doubt. Earlier steps left its group in a pit, and the value includes the relief of any strain there. Its layer is crowded, and the value includes that strain or its relief.", "r²SCAN+rVV10": -3.1, "HSE06-D3(BJ)": -2.87, "rev-vdW-DF2": -2.75, "RPBE": -3.94}, {"member": "Si₀.₅Ge₀.₅(100)-(2×1), with one Cl on each dimer atom; site 4; (*Ge)SiCl₃; bond to *Ge (a back bond)", "note": "Its own record lists a doubt. Earlier steps left its group in a pit, and the value includes the relief of any strain there. Its layer is crowded, and the value includes that strain or its relief.", "r²SCAN+rVV10": -4.16, "HSE06-D3(BJ)": -3.85, "rev-vdW-DF2": -3.8, "RPBE": -5.02}, {"member": "Si₀.₅Ge₀.₅(100)-(2×1), with one Cl on each dimer atom; site 5; (*Si)GeCl₃; bond to *Si (a back bond)", "note": "Its own record lists a doubt. Earlier steps left its group in a pit, and the value includes the relief of any strain there. Its layer is crowded, and the value includes that strain or its relief.", "r²SCAN+rVV10": -3.83, "HSE06-D3(BJ)": -3.62, "rev-vdW-DF2": -3.52, "RPBE": -4.81}], "agreement": {"margin": 0.03, "all methods but RPBE": {"on_each_member's_sign": {"agree": 3, "disagree": 0}, "on_each_pair's_order": {"agree": 3, "disagree": 0}}, "all methods": {"on_each_member's_sign": {"agree": 3, "disagree": 0}, "on_each_pair's_order": {"agree": 3, "disagree": 0}}, "HSE06-D3(BJ) against r²SCAN+rVV10": {"on_each_member's_sign": {"agree": 3, "disagree": 0}, "on_each_pair's_order": {"agree": 3, "disagree": 0}, "mean_difference": 0.25, "mean_absolute_difference_as_percent_of_the_mean_size": 6.8, "mean_absolute_difference_in_changes_between_members_as_percent_of_their_mean_size": 9.4}, "rev-vdW-DF2 against r²SCAN+rVV10": {"on_each_member's_sign": {"agree": 3, "disagree": 0}, "on_each_pair's_order": {"agree": 3, "disagree": 0}, "mean_difference": 0.34, "mean_absolute_difference_as_percent_of_the_mean_size": 9.2, "mean_absolute_difference_in_changes_between_members_as_percent_of_their_mean_size": 4.7}, "RPBE against r²SCAN+rVV10": {"on_each_member's_sign": {"agree": 3, "disagree": 0}, "on_each_pair's_order": {"agree": 3, "disagree": 0}, "mean_difference": -0.893, "mean_absolute_difference_as_percent_of_the_mean_size": 24.2, "mean_absolute_difference_in_changes_between_members_as_percent_of_their_mean_size": 13.2}}}]}